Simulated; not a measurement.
{"formula": "La3NiAu3", "space_group": "Imm2", "property": "electric field gradients and quadrupole couplings", "method": {"name": "r²SCAN", "program": "our DFT code", "known_error": "These runs use's own PAW data, which differ from the ground state's."}, "notes": ["The gradients are for atoms at rest. Vzz is the tensor's principal value of largest size. A coupling is the size of eQVzz/h, for the isotope's tabulated quadrupole moment Q (Stone, IAEA, INDC(NDS)-0833, 2021). A site's number counts its element's sites in the structure's order.", "Spin–orbit coupling is left out, which can move the gradients at and beside Au. In our tests it moved some heavy elements' by next to nothing, and Bi's in Bi₂Se₃ by over half.", "At La1, La2, La3 and Ni, a coarser mesh of k-points may change the gradient by up to a quarter, or by 0.04 × 10²¹ V/m² where it is small."], "caution": "Some of these results are doubtful; see the notes after them.", "structure": {"cell": {"a": 4.011, "b": 4.642, "c": 19.095}, "sites": [["La", "2a", 0, 0, 0], ["La", "2a", 0, 0, 0.3573], ["La", "2b", 0, 0.5, 0.1711], ["Ni", "2b", 0, 0.5, 0.6013], ["Au", "2a", 0, 0, 0.5333], ["Au", "2a", 0, 0, 0.8277], ["Au", "2b", 0, 0.5, 0.7324]], "relaxed_in": "r²SCAN", "starting_structure": "a calculated one from the Alexandria database"}, "values": {"sites": {"La1": {"Vzz_1e21_V_per_m2": 2.36, "asymmetry": 0.98, "isotope": "139La", "quadrupole_coupling_size_MHz": 11.8, "highest_NQR_line_MHz": 2.26}, "La2": {"Vzz_1e21_V_per_m2": 0.98, "asymmetry": 0.76, "isotope": "139La", "quadrupole_coupling_size_MHz": 4.88, "highest_NQR_line_MHz": 0.98}, "La3": {"Vzz_1e21_V_per_m2": 3.67, "asymmetry": 0.59, "isotope": "139La", "quadrupole_coupling_size_MHz": 18.3, "highest_NQR_line_MHz": 3.78}, "Ni": {"Vzz_1e21_V_per_m2": 6.12, "asymmetry": 0.62, "isotope": "61Ni", "quadrupole_coupling_size_MHz": 24.0, "highest_NQR_line_MHz": 12.7}, "Au1": {"Vzz_1e21_V_per_m2": 28.8, "asymmetry": 0.37, "Vzz_axis": "along a", "isotope": "197Au", "quadrupole_coupling_size_MHz": 381, "highest_NQR_line_MHz": 195}, "Au2": {"Vzz_1e21_V_per_m2": 24.5, "asymmetry": 0.79, "Vzz_axis": "along a", "isotope": "197Au", "quadrupole_coupling_size_MHz": 324, "highest_NQR_line_MHz": 178}, "Au3": {"Vzz_1e21_V_per_m2": 22.8, "asymmetry": 0.18, "Vzz_axis": "along a", "isotope": "197Au", "quadrupole_coupling_size_MHz": 302, "highest_NQR_line_MHz": 152}}}, "ground_state": {"method": "r²SCAN", "program": "our DFT code", "energy_above_hull_meV_per_atom": 33, "magnetic_order": "none"}, "notes_on_the_results": {"notes": ["By Löwdin's projections in our DFT code, Au1's d orbitals hold 9.58 electrons, and dxy + dx²−y² − (dxz + dyz)/2 − dz² is −0.01, with z along the axis of Vzz; Au2's d orbitals hold 9.59 electrons, and dxy + dx²−y² − (dxz + dyz)/2 − dz² is −0.01, with z along the axis of Vzz; Au3's d orbitals hold 9.61 electrons, and dxy + dx²−y² − (dxz + dyz)/2 − dz² is 0.00, with z along the axis of Vzz. These counts move charge from anions to cations, so they compare only between sites with like neighbours, and to about 0.03 electron. A positive imbalance makes Vzz more positive, but uneven p orbitals, which aren't counted, often outweigh it.", "The gradient at Au1, Au2 and Au3 is less sure than the known error says. Those of linear gold(I) were 11 to 38% too small, and those of square-planar gold(III) up to 1.9 mm/s off, most of all where the measured one is near zero.", "The gradient at Ni is less sure than the known error says. In our repeats of gradients over 0.3 × 10²¹ V/m² that passed our other checks, our DFT code's and VASP's sizes differed by over a quarter at 17 of 48 sites of Ni, against 4% of the sites of most other elements.", "Where the asymmetry is near 1, Vzz's sign and axis say little."]}, "run_times": {"this_property": ["Our DFT code, r²SCAN single point with electric field gradients (7 atoms, 2,352 k-points): 44 s on 16 vCPUs (Intel Xeon).", "Our DFT code, r²SCAN single point with electric field gradients on a coarser k-mesh as a check (7 atoms, 1,024 k-points): 1.8 min on 4 vCPUs (Intel Xeon).", "Our DFT code, r²SCAN single point (7 atoms, 512 k-points): 77 s on 4 vCPUs (AMD EPYC).", "Together these used 24 vCPU-minutes."]}}